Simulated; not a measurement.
{"formula": "BaCa3Pd8", "space_group": "P3m1", "property": "plasma frequency and Fermi velocity", "method": {"name": "r²SCAN", "program": "The DFT code and BoltzTraP2 26.3.1", "known_error": "In our tests on 28 metals, its plasma frequencies missed the measured ones by 13% in the median and were mostly too high, most of all in the magnets Fe and FeSn, at 1.7 and 2.6 times the measured."}, "notes": ["BoltzTraP2 interpolated the bands from 294 irreducible k-points. The sums over the Fermi surface are at 300 K, without spin–orbit coupling. The plasma frequency is Drude's, unscreened. All electrons are taken to have one mean free path λ, which isn't calculated. Correlations that make electrons heavier are left out."], "structure": {"cell": {"a": 5.48, "c": 9.03}, "sites": [["Ba", "1a", 0, 0, 0], ["Ca", "1a", 0, 0, 0.3701], ["Ca", "1b", "1/3", "2/3", 0.4924], ["Ca", "1b", "1/3", "2/3", 0.8581], ["Pd", "1c", "2/3", "1/3", 0.4318], ["Pd", "1c", "2/3", "1/3", 0.9287], ["Pd", "3d", 0.4983, 0.5017, 0.1879], ["Pd", "3d", 0.8346, 0.1654, 0.6759]], "relaxed_in": "r²SCAN", "starting_structure": "a calculated one from the Alexandria database"}, "values": {"plasma_frequency_eV": 2.42, "rms_fermi_velocity_1e5_m_per_s": 4.08, "resistivity_times_mean_free_path_1e-16_ohm_m2": 36.3, "lowest_plasma_frequency_eV": 1.85, "highest_plasma_frequency_eV": 2.66, "resistivity_times_mean_free_path_along_best_axis_1e-16_ohm_m2": 30.9, "resistivity_times_mean_free_path_along_worst_axis_1e-16_ohm_m2": 55.5}, "ground_state": {"method": "r²SCAN", "program": "dft", "energy_above_hull_meV_per_atom": 54, "magnetic_order": "none"}, "notes_on_the_results": {"notes": ["The plasma frequency is 2.66 eV in the ab plane and 1.85 along c, with a root mean square of 2.42. On their own k-mesh, these sums have 0.26 states per eV and atom at the Fermi level.", "The resistivity times λ is 30.9 × 10⁻¹⁶ Ω m² in the ab plane and 55.5 along c, with a harmonic mean of 36.3."]}, "run_times": {"this_property": ["r²SCAN single point with band energies, 5 runs (12 atoms, 243 k-points): from 8 s (bands at 44 k-points) to 65 s (bands at 320 k-points) on 16 vCPUs, summing to 2.6 min.", "BoltzTraP2, band interpolation and Boltzmann transport, 3 runs (12 atoms, 7 bands): from 3 s (44 irreducible k-points) to 4 s (294 irreducible k-points) on 4 vCPUs (AMD EPYC), summing to 10 s.", "Together these used 43 vCPU-minutes."]}}